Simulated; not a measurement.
{"about": "The threshold displacement energy is the least kinetic energy that one atom of a crystal has to be given for a defect to be left behind. It decides which ions and electrons damage the crystal in plasma etching, ion implantation and electron microscopy, and it depends strongly on the direction of the kick.", "case": "In, bonded to 4 As, in InGaAs2 (CuAu-ordered zinc blende structure), kicked in one direction (random direction 6, along [1 0.68 −0.52], 62° from pointing at a bonded neighbour)", "series": ["Displacing In, bonded to 4 As, in InGaAs2 (CuAu-ordered zinc blende structure), as the kick's direction (indexed in pseudo-cubic axes) changes", "Displacing an atom A, bonded to 4 Z, in crystals AXZ2 of the CuAu-ordered zinc blende structure, with the kick's direction fixed (random direction 6, along [1 0.68 −0.52], 62° from pointing at a bonded neighbour), as the crystal changes"], "method": "Born–Oppenheimer molecular dynamics in r²SCAN, in VASP (plane waves to 300 eV, the PAW files In_d_GW, Ga, As, one mean-value k-point, no spin, and Gaussian smearing of 0.1 eV), in a cell of 144 atoms at the lattice constants of r²SCAN. One atom of the relaxed crystal is given the kick, and our own velocity Verlet integrator moves the atoms on VASP's forces. Friction on the half of the atoms that lie farthest from the kick stands in for the rest of the crystal. A trajectory ends once every atom is back on a site of its own element, though not necessarily its first one, or once the damage has stopped changing. What is left is then relaxed, and counts as damage if an atom is still out of place and the cell lies over 0.5 eV above the perfect one. The kick is raised in strides of 20%, or more while no atom gets far, and the first stride that leaves damage is halved. Where an atom first went over 1.8 bonds and came back, at under two thirds of the threshold, the kicks 9.5% on either side are tried too. This ordered crystal stands in for the alloy in chips, which is random.", "limits": "The nuclei are classical and start at rest, with no thermal or zero-point motion, which would blur the threshold. The electrons stay in their lowest state without spin, so excited states and doping play no part. The cell as a whole is neutral, though a vacancy and an interstitial in it can take opposite charges. Damage counts as lasting if it's still there at the end, however small the barrier to its healing, so much of it may not survive at room temperature. A stronger kick doesn't always leave more damage, and a narrow window of damage can be missed between the kicks that were tried, or below them.", "tests_of_the_method": "The cell's size, the friction and the rules for ending a trajectory were tested without DFT, on 180 thresholds in eight classical models of Si, diamond, SiC, GaN, CdTe, quartz and MgO, against longer runs in cells of about 4,000 atoms with no friction, and with the damage relaxed in both. Of the thresholds for any damage, 60% were the same and 86% within 20%, but 8% differed by over a factor of 1.5, and those for a vacancy and an interstitial did about as well. In the same models a search in steps of 9.5% found a lower window of damage in a tenth of the cases, a median 30% lower. The PAW files' errors at short range are from two free atoms' energy in r²SCAN, in VASP at 400 eV, less that with all electrons, in PySCF. Of 24 relaxed vacancy–interstitial pairs that were drawn at random (in Al2O3, AlN, GaAs, Ge, MgO, Si3N4, SiC, SiGe, SiO2), and run for 0.5 ps at about 250 K, 24 lasted. ", "lab_check": "In tetrahedral semiconductors this method passed its check against measurements. It sets r²SCAN's least threshold for a vacancy and an interstitial, over 10 to 16 directions, against one study's least threshold for each atom, as measured by irradiation with electrons: Si in Si, 10.4 against 12.9 eV (−19%, Loferski and Rappaport, Phys. Rev. 111, 432 (1958)); Ge in Ge, 9.52 against 14.5 eV (−34%, Loferski and Rappaport, Phys. Rev. 111, 432 (1958)); C in diamond, 31.1 against 35 eV (−11%, Phys. Rev. B 14, 3690 (1976)); C in SiC (3C), 18 against 21 eV (−14%, Limoge, C. R. Physique 9, 370 (2008)); As in GaAs, 10.4 against 10 eV (+4%, Barry et al., IEEE Trans. Nucl. Sci. 37, 1726 (1990)); P in InP, 10.4 against 8 eV (+30%, Massarani and Bourgoin, Phys. Rev. B 34, 2470 (1986)); Ga in GaN, 23.7 against 19 eV (+25%, IEEE Trans. Nucl. Sci. (2002)). The median error is 19%, against a pass mark of 25%. Of the 13 pairs whose measured values differ by a factor of 1.5 or more, 11 are in the right order, against a mark of 80%, and the error in their log ratios is 32% of those ratios' size, against a mark of 50%. Our rule for an empty site was changed after InP's first results had been seen. That is 7 of the 14 atoms that were planned, and the rest were left out for their cost and their little use in chips. Indium in InP wasn't among them, as its two measurements disagree (3 to 4 eV, and 6.7), but our 10.4 eV is at least 55% over both, and with 6.7 the pairs' order would just miss its mark. Our damage may be among any element and has to last only a picosecond or less, whereas a measurement is put down to one element, and sees only defects that last far longer.", "crystal_in_r²SCAN": {"name": "InGaAs2 (CuAu-ordered zinc blende structure)", "axes_in_which_directions_are_indexed_Å": {"a": [4.153, 4.153, 0.0], "b": [-4.153, 4.153, 0.0], "c": [0.0, 0.0, 5.921]}, "volume_per_atom_Å³": 25.53, "masses_Da": {"In": 114.82, "Ga": 69.72, "As": 74.92}, "shortest_distance_between_the_supercell's_images_Å": 17.2, "the_struck_atom's_bonds_Å": {"As": [2.62, 2.62, 2.62, 2.62]}, "the_struck_atom's_Bader_charge": 0.78, "mean_Bader_charges": {"In": 0.78, "Ga": 0.68, "As": -0.73}}, "direction": {"name": "random direction 6, along [1 0.68 −0.52], 62° from pointing at a bonded neighbour", "unit_vector": [0.174, 0.9, -0.399], "atoms_near_its_line": [{"element": "As", "ahead_Å": 0.28, "aside_Å": 2.61}, {"element": "As", "ahead_Å": 1.0, "aside_Å": 2.42}, {"element": "As", "ahead_Å": 1.23, "aside_Å": 2.31}, {"element": "Ga", "ahead_Å": 3.41, "aside_Å": 2.4}, {"element": "In", "ahead_Å": 3.74, "aside_Å": 1.81}, {"element": "As", "ahead_Å": 4.74, "aside_Å": 1.29}]}, "threshold_displacement_energy_in_r²SCAN": {"for_any_lasting_damage": {"eV": 10.4, "between_eV": [9.95, 10.9]}, "for_a_vacancy_and_an_interstitial": {"eV": 10.4, "between_eV": [9.95, 10.9]}, "about": "Each is the middle of the two kicks that it lies between. The second needs an empty site: one that is left over when as many sites as possible are each given an atom of their own, within 0.8 of their shortest bond, or 0.65 for an atom of another element that has a nearer site. The second is usually sought up to three times the first, or 153 eV. The first also counts switched bonds and swapped atoms, if they cost over 0.5 eV. Either counts damage among any of the crystal's elements, and not only the struck one."}, "kicks_tried_in_r²SCAN": [{"kick_eV": 6.91, "outcome": "no damage: the crystal healed", "farthest_move_of_the_struck_atom_Å": 2.78, "most_kinetic_energy_of_another_atom_eV": 2.3, "fs": 690, "steps": 109, "drift_in_energy_as_percent_of_the_kick": 0.3}, {"kick_eV": 8.29, "outcome": "no damage: the crystal healed", "farthest_move_of_the_struck_atom_Å": 3.13, "most_kinetic_energy_of_another_atom_eV": 2.0, "fs": 567, "steps": 95, "drift_in_energy_as_percent_of_the_kick": 1.5}, {"kick_eV": 9.95, "outcome": "no damage: the crystal healed as it was relaxed", "farthest_move_of_the_struck_atom_Å": 3.77, "most_kinetic_energy_of_another_atom_eV": 0.7, "fs": 545, "steps": 88, "drift_in_energy_as_percent_of_the_kick": 0.9}, {"kick_eV": 10.9, "outcome": "damage (empty sites: 1 In; atoms between sites or sharing one: 1 In)", "farthest_move_of_the_struck_atom_Å": 5.25, "most_kinetic_energy_of_another_atom_eV": 0.8, "stored_energy_eV": 4.8, "fs": 821, "steps": 126, "drift_in_energy_as_percent_of_the_kick": -1.5}, {"kick_eV": 11.9, "outcome": "damage (empty sites: 1 In; atoms between sites or sharing one: 1 In)", "farthest_move_of_the_struck_atom_Å": 5.3, "most_kinetic_energy_of_another_atom_eV": 0.9, "stored_energy_eV": 4.92, "fs": 817, "steps": 127, "drift_in_energy_as_percent_of_the_kick": -0.4}], "course_of_the_weakest_damaging_kick_in_r²SCAN": {"kick_eV": 10.9, "columns": ["fs", "the struck atom's distance from its site, Å", "its kinetic energy, eV", "the cell's potential energy, eV"], "rows": [[7.84, 0.33, 10.52, 0.36], [10.51, 0.45, 10.3, 0.58], [15.95, 0.67, 9.77, 1.08], [24.42, 1.0, 8.88, 1.78], [33.28, 1.34, 8.13, 2.36], [49.07, 1.89, 6.65, 3.53], [75.52, 2.66, 3.52, 5.89], [116.37, 3.33, 1.21, 6.57], [168.87, 3.78, 0.29, 7.72], [251.37, 4.18, 0.14, 8.19], [371.37, 4.43, 0.13, 6.98], [558.87, 5.18, 0.06, 6.74]], "highest_potential_energy": {"eV": 8.5, "as_percent_of_the_kick": 78, "fs": 221.4, "the_struck_atom's_distance_from_its_site_Å": 4.07}, "most_kinetic_energy_of_another_atom": {"element": "As", "eV": 0.76, "fs": 123.9}, "closest_approaches_Å": {"As–As": 3.15, "As–Ga": 2.23, "As–In": 2.33, "Ga–Ga": 3.42, "Ga–In": 2.6, "In–In": 2.47}, "error_of_the_PAW_files_for_two_free_atoms_that_close_as_percent_of_the_kick": "No two atoms came within the range that was tested."}, "what_it_leaves_in_r²SCAN": {"kick_eV": 10.9, "the_struck_atom_ends": "between sites, 5.0 Å from its start", "empty_sites": [{"element": "In", "from_the_struck_atom's_site_Å": 0.0}], "atoms_out_of_place": 1, "those_atoms": [{"atom": "the struck In (number 0)", "moved_Å": 4.96, "nearest_site": "As", "from_that_site_Å": 2.43, "from_the_nearest_empty_site_or_its_periodic_image_Å": 4.96, "neighbours_Å": [["As", 2.59], ["As", 2.59], ["As", 2.59], ["As", 2.65], ["Ga", 3.15], ["Ga", 3.15], ["Ga", 3.16], ["Ga", 3.17]]}], "atoms_that_took_a_like_atom's_site": 0, "stored_energy_eV": 4.8, "stored_as_percent_of_the_kick": 44}, "energies_by_method": {"about": "Single points in VASP, without spin, on the r²SCAN structures from the kick of 10.9 eV, each less the perfect cell's energy in the same method. They show how far the methods agree on the energies behind the threshold, and aren't thresholds themselves.", "potential_energy_of_its_highest_frame": {"r²SCAN": {"eV": 8.5}, "PBEsol": {"eV": 7.39, "percent_over_r²SCAN": -13.1}, "RPBE": {"eV": 7.25, "percent_over_r²SCAN": -14.7}, "HSE06": {"eV": 8.74, "percent_over_r²SCAN": 2.9}, "with_other_settings": {"r²SCAN on four k-points": {"eV": 8.5, "percent_over_r²SCAN": 0.0}, "r²SCAN at 500 eV, with the PAW files In_d_GW, Ga_d_GW, As_GW": {"eV": 8.49, "percent_over_r²SCAN": -0.1}}, "the_methods_agree_on_its_sign": true}, "energy_stored_in_the_relaxed_damage": {"r²SCAN": {"eV": 4.8}, "PBEsol": {"eV": 4.1, "percent_over_r²SCAN": -14.5}, "RPBE": {"eV": 4.04, "percent_over_r²SCAN": -15.8}, "HSE06": {"eV": 5.01, "percent_over_r²SCAN": 4.4}, "with_other_settings": {"r²SCAN on four k-points": {"eV": 4.81, "percent_over_r²SCAN": 0.4}, "r²SCAN at 500 eV, with the PAW files In_d_GW, Ga_d_GW, As_GW": {"eV": 4.82, "percent_over_r²SCAN": 0.4}}, "the_methods_agree_on_its_sign": true}, "spin": "In r²SCAN, a start from parallel moments on the atoms around the damage finds no lower state with spin."}, "projectiles_from_r²SCAN's_threshold_for_any_damage": {"about": "The least energy with which each could hand a free atom of this element 10.4 eV, in one head-on collision. These aren't a real ion's thresholds: it loses energy on its way in and pushes on several atoms at once, but in a compound can hand on more by way of another element's atom.", "ions_eV": {"H": 301.0, "He": 79.9, "B": 33.1, "F": 21.3, "Ar": 13.6, "As": 10.9, "Xe": 10.4}, "electron_keV": 393.0}, "structures": {"about": "Lengths are in Å, positions are Cartesian, and atoms are counted from 0.", "primitive_cell": {"symbols": ["In", "Ga", "As", "As"], "cell": [[4.1531, 0.0, 0.0], [0.0, 4.1531, 0.0], [0.0, 0.0, 5.9211]], "positions": [[0.0, 0.0, 0.0], [2.0765, 2.0765, 2.9606], [0.0, 2.0765, 1.5979], [2.0765, 0.0, 4.3232]]}, "struck_atom_of_the_primitive_cell": 0, "supercell_in_primitive_vectors": [[3, 0, 2], [0, 3, 2], [-3, 0, 2]], "struck_atom_of_the_supercell": {"number": 0, "starts_at": [-8.306, 0.0, 11.842]}, "supercell_after_the_kick_of_10.9_eV": {"symbols": ["In", "Ga", "As", "As", "In", "Ga", "As", "As", "In", "Ga", "As", "As", "In", "Ga", "As", "As", "In", "Ga", "As", "As", "In", "Ga", "As", "As", "In", "Ga", "As", "As", "In", "Ga", "As", "As", "In", "Ga", "As", "As", "In", "Ga", "As", "As", "In", "Ga", "As", "As", "In", "Ga", "As", "As", "In", "Ga", "As", "As", "In", "Ga", "As", "As", "In", "Ga", "As", "As", "In", "Ga", "As", "As", "In", "Ga", "As", "As", "In", "Ga", "As", "As", "In", "Ga", "As", "As", "In", "Ga", "As", "As", "In", "Ga", "As", "As", "In", "Ga", "As", "As", "In", "Ga", "As", "As", "In", "Ga", "As", "As", "In", "Ga", "As", "As", "In", "Ga", "As", "As", "In", "Ga", "As", "As", "In", "Ga", "As", "As", "In", "Ga", "As", "As", "In", "Ga", "As", "As", "In", "Ga", "As", "As", "In", "Ga", "As", "As", "In", "Ga", "As", "As", "In", "Ga", "As", "As", "In", "Ga", "As", "As", "In", "Ga", "As", "As"], "cell": [[12.4592, 0.0, 11.8422], [0.0, 12.4592, 11.8422], [-12.4592, 0.0, 11.8422]], "positions": [[-8.32, 4.03, 8.96], [-6.37, 2.05, 14.75], [-8.31, 1.67, 13.26], [-6.24, -0.01, 16.16], [-8.31, 4.0, 12.14], [-6.23, 6.22, 14.85], [-8.31, 6.24, 13.47], [-6.25, 4.13, 16.16], [-8.31, 4.16, 17.77], [-6.24, 6.27, 20.75], [-8.31, 6.23, 19.37], [-6.23, 4.17, 22.09], [-8.3, 8.31, 17.79], [-6.22, 10.49, 20.81], [-8.3, 10.37, 19.41], [-6.27, 8.34, 22.1], [-4.12, -0.04, 5.92], [-2.05, 2.04, 8.89], [-4.1, 2.06, 7.49], [-2.13, -0.01, 10.27], [-4.31, -0.02, 11.75], [-2.1, 2.05, 14.8], [-4.2, 1.98, 13.48], [-2.1, -0.01, 16.17], [-4.18, 0.01, 17.75], [-2.1, 2.04, 20.73], [-4.17, 2.08, 19.37], [-2.03, -0.01, 22.11], [-3.99, 4.1, 12.02], [-2.06, 6.24, 14.82], [-4.15, 6.25, 13.47], [-2.09, 4.14, 16.16], [-4.18, 4.15, 17.76], [-2.11, 6.24, 20.73], [-4.17, 6.23, 19.36], [-2.07, 4.15, 22.08], [-4.11, 8.3, 11.84], [-2.03, 10.38, 14.78], [-4.13, 10.38, 13.44], [-2.08, 8.32, 16.17], [-4.15, 8.31, 17.78], [-2.08, 10.39, 20.72], [-4.17, 10.38, 19.39], [-2.1, 8.31, 22.09], [-4.19, 8.34, 23.69], [-2.12, 10.39, 26.62], [-4.2, 10.41, 25.28], [-2.07, 8.32, 28.01], [0.16, -0.03, -0.09], [2.22, 2.05, 2.91], [0.04, 1.98, 1.64], [2.08, -0.01, 4.31], [0.03, 0.01, 5.91], [2.09, 2.08, 8.89], [0.01, 2.08, 7.52], [2.07, 0.01, 10.25], [-0.03, -0.01, 11.83], [2.07, 2.07, 14.77], [-0.02, 2.07, 13.43], [2.03, -0.01, 16.13], [-0.03, -0.04, 17.76], [1.92, 1.81, 20.78], [-0.05, 2.06, 19.33], [2.43, -0.02, 22.29], [0.02, 4.15, 5.92], [2.09, 6.27, 8.91], [0.02, 6.23, 7.52], [2.08, 4.16, 10.24], [0.01, 4.16, 11.84], [2.09, 6.24, 14.77], [0.0, 6.24, 13.43], [2.03, 4.15, 16.12], [-0.02, 4.15, 17.76], [1.95, 6.29, 20.77], [-0.05, 6.24, 19.33], [1.95, 4.13, 22.17], [-0.17, 4.11, 23.87], [2.08, 6.22, 26.69], [0.0, 6.26, 25.32], [2.09, 4.13, 28.0], [0.04, 8.33, 11.84], [2.2, 10.4, 14.71], [0.04, 10.4, 13.43], [2.05, 8.32, 16.13], [0.0, 8.34, 17.75], [2.06, 10.4, 20.72], [0.0, 10.39, 19.36], [2.06, 8.34, 22.12], [-0.04, 8.31, 23.69], [2.06, 10.36, 26.63], [-0.03, 10.38, 25.28], [2.08, 8.31, 28.02], [0.0, 8.32, 29.62], [2.07, 10.5, 32.65], [0.01, 10.38, 31.23], [2.11, 8.34, 33.94], [4.15, 0.0, 5.91], [6.22, 2.09, 8.89], [4.15, 2.07, 7.52], [6.24, 0.01, 10.25], [4.15, 0.0, 11.84], [6.24, 2.06, 14.77], [4.16, 2.09, 13.42], [6.27, -0.01, 16.14], [4.15, -0.22, 17.63], [6.38, 1.81, 20.78], [4.15, 1.94, 19.28], [5.88, -0.02, 22.29], [4.15, 4.19, 11.84], [6.22, 6.24, 14.77], [4.15, 6.29, 13.41], [6.28, 4.15, 16.12], [4.16, 4.09, 17.6], [6.36, 6.3, 20.76], [4.15, 6.25, 19.35], [6.35, 4.13, 22.16], [4.15, 8.49, 11.93], [6.1, 10.4, 14.72], [4.15, 10.72, 13.26], [6.25, 8.32, 16.13], [4.15, 8.41, 17.65], [6.25, 10.4, 20.72], [4.15, 10.37, 19.38], [6.24, 8.34, 22.12], [4.15, 8.29, 23.69], [6.25, 10.36, 26.63], [4.15, 10.38, 25.28], [6.23, 8.31, 28.02], [8.34, -0.01, 11.83], [10.41, 2.05, 14.8], [8.33, 2.07, 13.43], [10.4, -0.02, 16.16], [8.3, 4.16, 11.84], [10.36, 6.24, 14.82], [8.31, 6.24, 13.43], [10.4, 4.14, 16.16], [8.33, 4.14, 17.76], [10.41, 6.24, 20.73], [8.35, 6.24, 19.33], [10.38, 4.15, 22.08], [8.3, 8.34, 17.75], [10.39, 10.39, 20.72], [8.31, 10.39, 19.36], [10.41, 8.31, 22.09]]}}, "run_times": ["r²SCAN relaxation of the crystal's own cell in VASP (4 atoms): 435 s on 16 vCPUs (Intel Xeon).", "r²SCAN relaxation in VASP (144 atoms): 983 s on 32 vCPUs (AMD EPYC).", "a leg of a r²SCAN trajectory in VASP, 15 runs (144 atoms): 1,002 to 3,759 s each on 32 vCPUs (AMD EPYC, Intel Xeon).", "r²SCAN relaxation after a trajectory, in VASP, 3 runs (144 atoms): 1,467 to 3,143 s each on 32 vCPUs (AMD EPYC, Intel Xeon).", "single points in VASP (r²SCAN, PBEsol, RPBE), 3 runs (144 atoms): 596 to 705 s each on 32 vCPUs (AMD EPYC, Intel Xeon).", "single point in VASP (r²SCAN), 7 runs (144 atoms): 680 to 1,935 s each on 32 vCPUs (AMD EPYC).", "single points in VASP (r²SCAN, HSE06), 3 runs (144 atoms): 8,226 to 9,720 s each on 32 vCPUs (AMD EPYC).", "r²SCAN single point in VASP, with Bader's charges by critic2 (144 atoms): 457 s on 32 vCPUs (Intel Xeon)."]}